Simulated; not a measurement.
{"property": "adsorption energy", "adsorbate": "SiH2(NEt2)2", "adsorbate_name": "bis(diethylamino)silane", "adsorbate_formula": "C8H22N2Si", "surface": "bare Cu₂O(111)", "series": ["Adsorption of the disubstituted silanes, SiH2X2, on bare Cu₂O(111), changing the group X", "Adsorption of SiH2(NEt2)2 on bare oxides, changing the oxide"], "definition": "The energy of the slab with one adsorbate, less those of the relaxed clean slab and the free adsorbate, so that a negative one means binding. It has no zero-point, thermal or spin–orbit term.", "method": "Plane-wave PAW DFT, with a dipole correction and Gaussian smearing of 0.01 eV, extrapolated to none. r²SCAN+rVV10 relaxed the slabs at a cutoff of 570 eV with the Γ point. rev-vdW-DF2, RPBE-D3, HSE06-D3 and ωB97M-V are self-consistent single points on those structures, at 510 eV (570 for ωB97M-V). D3 is the dftd3 library's, with zero damping for RPBE and Becke–Johnson damping for HSE06. The free adsorbate is in a box, at Γ, relaxed from a conformer that the learned potential OrbMol chose. The DFT code's cutoffs are the middle of a smooth edge, and its single points have its search for lower electronic states. The slab's runs have no spin, and that with the adsorbate was tested for a magnetic state.", "slab": "The slab was cut from the bulk crystal, with 4 trilayers, of which the lowest 2 are held. Its back is bare and relaxed. Its cell has 32 O and 64 Cu, and one adsorbate on one side, which is 0.81 per nm².", "search": "The learned potential PET-MAD with D3 and another learned potential proposed poses from 240 starts and 48 further moves. DFT took a few steps in 10 trials, and went on to relax 5. The search was for the whole molecule, and didn't look for its reactions, whose products may lie much lower. Starts were put in contact, so a barrier may lie between the gas and a structure here.", "known_errors": "Against 25 measured energies of small molecules on bare MgO, TiO₂ and ZnO, r²SCAN+rVV10 passed our check. It missed them by 0.12 eV on average (20% of their mean), always binding too strongly, and changes between like cases by 0.08 eV (23%). The other methods' errors in the energies were 9% in rev-vdW-DF2, 17% in RPBE-D3, 24% in HSE06-D3 and 19% in ωB97M-V. None of those adsorbates had Si, so this case counts as unchecked. In 76 adsorptions of molecules on silicon and, less often, its oxide and nitride, mostly weak ones, the mean differences from our values corrected to CCSD(T) were 8% (0.05 eV) for r²SCAN+rVV10, 10% for rev-vdW-DF2, 12% for ωB97M-V, 15% for RPBE-D3 and 17% for HSE06-D3. In 70 random cases, two searches that were at least as thorough as this one differed by over 0.05 eV in five (by up to 1.2 eV, or about 50%), and in a sixth only one of them found a minimum with the molecule whole. So a lower structure is missed in a few per cent or more. In 25 cases, 1.3 to 2 times the area moved the energy by 0.02 eV on average (1%), and 0.19 at most. In 27 cases on nine crystalline faces, a slab half as thick again moved it by 0.01 eV on average (1%) and 0.08 at most, but on rutile TiO₂(110) the thickness moved it by up to 0.3 eV (12%).", "notes": ["This is the stoichiometric face, whose singly bonded Cu have sunk sideways, 1.6 Å from their sites, and move easily. A face without them may be more stable, and wasn't tried.", "Relaxed again without the adsorbate, the slab ended 0.11 eV below its first form in r²SCAN+rVV10, and the energies count from that lower one. The search was then made again on the lowered slab, and its counts are of that second one."], "adsorption_energy_eV": {"r²SCAN+rVV10": -1.92, "rev-vdW-DF2": -1.45, "RPBE-D3": -2.09, "HSE06-D3": -2.38, "ωB97M-V": -2.33}, "agreement": "The 5 functionals agree on the sign. They span 0.93 eV, or 48% of r²SCAN+rVV10's value.", "lower_product_from_another_start": {"about": "So in r²SCAN+rVV10 the whole adsorbate is at best metastable. The barrier to this wasn't calculated and may be high, and other products may lie lower.", "binding": "It is split into C8H21N2Si (bonded to the surface's Cu and O) and H (bonded to the surface's Cu). Within the adsorbate 1 Si–H bond opened. Within the slab 1 Cu–O bond opened.", "energy_from_the_same_zero_eV": {"r²SCAN+rVV10": -3.21, "rev-vdW-DF2": -2.66, "RPBE-D3": -3.13, "HSE06-D3": -3.61, "ωB97M-V": -3.56}}, "log10_of_the_desorption_rate_per_s": {"about": "Only an estimate, which takes the binding energy for the barrier. Its prefactor of 1e16 per second is assumed, and could be off by two or three powers of ten. Each 0.1 eV of error in the energy is about another, and r²SCAN+rVV10 mostly binds too strongly, so the true rate is probably higher, and may lie outside the range. A reaction may come first.", "150 °C": {"r²SCAN+rVV10": -7, "range_over_the_functionals": [-12, -1]}, "300 °C": {"r²SCAN+rVV10": -1, "range_over_the_functionals": [-5, 3]}}, "in_r²SCAN+rVV10": {"geometry": {"about": "A bond here is a distance within 0.4 Å of the sum of two covalent radii, or 0.3 Å with H.", "binding": "1 of its N is bonded to 1 Cu of the surface; its Si is bonded to 1 O of the surface; 1 of its H is bonded to 1 Cu of the surface; 1 of its C is bonded to 1 Cu of the surface.", "bonds_to_the_surface": {"adsorbate N (which had bonds to 2 C and 1 Si) to surface Cu (which had bonds to 1 O)": {"ang": [1.95], "bond_index_ICOBI": [0.39]}, "adsorbate Si (which had bonds to 2 H and 2 N) to surface O (which had bonds to 3 Cu)": {"ang": [1.77], "bond_index_ICOBI": [0.55]}, "adsorbate H (which had bonds to 1 C) to surface Cu (which had bonds to 1 O)": {"ang": [1.88], "bond_index_ICOBI": [0.05]}, "adsorbate C (which had bonds to 1 C and 3 H) to surface Cu (which had bonds to 1 O)": {"ang": [2.36], "bond_index_ICOBI": [0.09]}}, "height_of_its_lowest_Si_over_the_outermost_O_ang": 1.33, "its_most_changed_bonds_free_and_adsorbed_ang": {"Si–N": [[1.711, 1.938], [1.713, 1.75]], "Si–H": [[1.491, 1.537], [1.489, 1.524]], "C–N": [[1.455, 1.494], [1.458, 1.49], [1.457, 1.45], [1.455, 1.461]]}, "angles_free_and_adsorbed_deg": {"at its bonded N": [[115.8, 119.7, 124.4], [110.8, 112.6, 112.7]]}, "largest_move_in_the_slab_but_for_H_ang": {"Cu": 1.03}, "shortest_distance_to_its_periodic_images_ang": 3.89}, "parts_of_the_energy_eV": {"straining_the_slab": 1.05, "straining_the_adsorbate": 2.15, "between_its_periodic_images_without_the_slab": -0.02, "joining_the_two_in_those_shapes": -5.1}, "rVV10's_term_within_the_whole_eV": -0.86, "bader_charges_e": {"net_on_the_adsorbate's_atoms": 0.24, "at_its_closest_bonds_before_and_after": {"adsorbate N (which had bonds to 2 C and 1 Si)": [-1.55, -1.32], "adsorbate Si (which had bonds to 2 H and 2 N)": [3.02, 3.05], "surface O (which had bonds to 3 Cu)": [-1.07, -1.36], "adsorbate H (which had bonds to 1 C)": [-0.01, -0.04]}}, "dipole_of_the_free_adsorbate_debye": 1.08, "shift_of_the_vacuum_level_on_adsorption_eV": -0.76, "other_relaxed_structures": [{"binding": "1 of its N is bonded to 1 Cu of the surface; its Si is bonded to 1 O of the surface.", "closest_bonds": ["adsorbate N (which had bonds to 2 C and 1 Si) to surface Cu (which had bonds to 1 O), 1.96 Å", "adsorbate Si (which had bonds to 2 H and 2 N) to surface O (which had bonds to 3 Cu), 1.79 Å"], "energy_from_the_same_zero_eV": -1.9}, {"binding": "1 of its N is bonded to 1 Cu of the surface; 1 of its C is bonded to 1 Cu of the surface; 1 of its H is bonded to 1 Cu of the surface.", "closest_bonds": ["adsorbate N (which had bonds to 2 C and 1 Si) to surface Cu (which had bonds to 1 O), 2.00 Å", "adsorbate C (which had bonds to 1 C and 3 H) to surface Cu (which had bonds to 1 O), 2.35 Å"], "energy_from_the_same_zero_eV": -1.73}, {"binding": "1 of its N is bonded to 1 Cu of the surface.", "closest_bonds": ["adsorbate N (which had bonds to 2 C and 1 Si) to surface Cu (which had bonds to 1 O), 1.98 Å"], "energy_from_the_same_zero_eV": -1.72}], "structure": {"about": "In Å, from the slab's nearest atom, with z along the outward normal.", "cell_ang": [[11.965, 0.0, 0.0], [-5.982, 10.362, 0.0], [0.0, 0.0, 33.0]], "adsorbate": ["Si -0.38 0.18 1.72", "H -0.83 -1.27 1.80", "H -0.07 1.68 1.66", "C -2.83 -0.65 3.91", "C -3.10 -0.36 2.44", "N -2.24 0.71 1.87", "C -2.42 1.99 2.62", "C -3.87 2.41 2.80", "H -1.78 -0.87 4.07", "H -3.12 0.18 4.56", "H -3.41 -1.53 4.22", "H -2.91 -1.27 1.86", "H -4.15 -0.11 2.28", "H -1.94 1.90 3.61", "H -1.88 2.76 2.08", "H -4.40 1.79 3.51", "H -4.40 2.36 1.84", "H -3.91 3.45 3.13", "C 1.33 -1.87 4.49", "C 1.51 -1.44 3.04", "N 1.00 -0.10 2.75", "C 1.91 0.96 3.15", "C 2.99 1.27 2.10", "H 0.27 -1.91 4.75", "H 1.81 -1.17 5.18", "H 1.77 -2.86 4.66", "H 2.57 -1.51 2.76", "H 0.99 -2.16 2.39", "H 1.35 1.87 3.33", "H 2.41 0.69 4.09", "H 3.52 0.35 1.80", "H 2.47 1.78 1.25", "H 3.74 1.98 2.46"], "nearest_atoms_of_the_slab": ["O 0.00 0.00 0.00", "Cu 3.21 0.86 -0.21", "Cu -2.74 1.06 0.01", "Cu -0.02 1.80 -0.54", "Cu -1.39 -1.13 -0.62", "Cu -4.73 3.77 -0.19", "O -2.91 -2.18 -0.65", "Cu -4.55 -1.43 -0.25", "O -6.06 -0.73 0.45", "Cu -1.78 4.18 -0.31", "Cu 4.40 -1.43 -0.24", "O -3.33 4.67 0.48", "Cu 1.56 4.30 -0.16", "O -0.06 3.64 -0.67", "Cu -6.15 0.93 -0.25", "Cu 1.43 -1.08 -0.46", "O -6.17 2.72 -0.67", "O 3.12 4.78 0.62", "Cu 4.44 3.85 -0.16", "O 2.87 1.48 -1.99", "Cu -2.85 -3.93 -0.11", "O 2.80 -2.27 -0.66", "Cu 2.55 -4.05 -0.25", "O -3.18 1.41 -1.78"]}}, "orbital_levels_from_the_vacuum_eV": {"about": "A thin slab's edges differ from a thick crystal's, and may be those of either face. An empty level within 1.2 eV of the vacuum is left out.", "r²SCAN+rVV10": {"free_adsorbate": {"highest_filled": -4.99}, "clean_slab_on_the_mesh": {"highest_filled": -5.04, "lowest_empty": -4.18}, "with_the_adsorbate_on_the_mesh": {"highest_filled": -4.26, "lowest_empty": -3.34, "shares_of_those_on_the_adsorbate": [0.01, 0.01]}}, "HSE06": {"free_adsorbate": {"highest_filled": -5.65}, "clean_slab_on_the_mesh": {"highest_filled": -5.63, "lowest_empty": -3.61}, "with_the_adsorbate_on_the_mesh": {"highest_filled": -5.01, "lowest_empty": -2.9, "shares_of_those_on_the_adsorbate": [0.02, 0.01]}}}, "runs_below": "They are those on the slab with its adsorbate, and any that ran out of memory. The references' had like inputs, and are left out with their warnings. The first steps were stopped after six on purpose, which the DFT code can call a failure.", "run_times": ["relaxations with a learned potential, and not DFT, 2 runs (129 atoms): 47 to 65 s each on one shared H100.", "search for poses with the learned potential PET-MAD-S 1.6.0 and D3, 2 runs (129 atoms): 1,455 to 1,853 s each on 16 vCPUs (AMD EPYC, Intel Xeon).", "r²SCAN+rVV10 first steps from several poses in the DFT code, 7 runs (129 atoms): 409 to 1,666 s each on 8 vCPUs (AMD EPYC, Intel Xeon).", "r²SCAN+rVV10 relaxation, 10 runs (129 atoms): 184 to 2,111 s each on 8 vCPUs (AMD EPYC, Intel Xeon).", "run in the DFT code that needed more memory, 11 runs: 246 to 2,868 s each on 8 vCPUs (AMD EPYC, Intel Xeon).", "r²SCAN+rVV10 single point, 8 runs (129 atoms): 141 to 849 s each on 16 vCPUs (AMD EPYC, Intel Xeon).", "rev-vdW-DF2 and RPBE single points, 2 runs (129 atoms): 130 to 289 s each on 8 vCPUs (Intel Xeon).", "HSE06 single point, 2 runs (129 atoms): 2,075 to 2,114 s each on 8 vCPUs (Intel Xeon).", "ωB97M-V single point, 2 runs (129 atoms): 1,531 to 1,605 s each on 16 vCPUs (AMD EPYC, Intel Xeon)."]}